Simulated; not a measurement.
{"defect": "a dangling bond on N, backed by two Al and one Ga", "passivant": "H", "place": "1.0 Å into the Al₀.₂₅Ga₀.₇₅N from interface 2, the N face, (000-1), of Al₀.₂₅Ga₀.₇₅N under SiO₂", "stack": "SiO₂ on the polar faces of Al₀.₂₅Ga₀.₇₅N", "series": ["one dangling bond's passivants (at H174, a dangling bond on N, backed by two Al and one Ga) in a stack of SiO₂ on the polar faces of Al₀.₂₅Ga₀.₇₅N, by the passivant", "H on the dangling bonds in a stack of SiO₂ on the polar faces of Al₀.₂₅Ga₀.₇₅N"], "model": "The clean cell has 266 atoms and is 11.5 × 11.5 Å in the plane. It repeats 12 Å of Al₀.₂₅Ga₀.₇₅N and 13 Å of amorphous SiO₂, with no vacuum. In the plane the Al₀.₂₅Ga₀.₇₅N has r²SCAN's lattice constant of GaN (a = 3.184 Å). About a quarter of each plane's cations are Al, at random, but its band edges are an ordered alloy's. The film is one small, fully bonded network of about 2.3 g/cm³, which stands in for the glass. Interface 1 has nine Ga–O and three Al–O bonds to the film. Interface 2 has seven N–Si and four N–Ga bonds to the film, with four Ga atoms in the film beside it. Both faces' bonding was chosen by counting electrons, to fill every bond and to offset the crystal's polarisation. The cell has one threefold Al atom and three threefold O atoms. The cell began with the bonds of a model of SiO₂ on the polar faces of GaN. That is one of 48 networks that were annealed by switching bonds under a model of springs, with six H atoms on chosen sorts of site. The learned potential PET-MAD relaxed the lowest, and r²SCAN chose among eight for a low energy, a clean gap, a small field in the channel and a usual density. The cell was aged until 47 anneals and pushes with PET-MAD proposed nothing that r²SCAN put 0.01 eV lower. r²SCAN then relaxed its atoms and its period. A real interface has many local structures, and this is only one.", "method": "Plane-wave PAW DFT in our DFT code, with waves that fade out about a cutoff of 510 eV and end at 561, the one k-point (¼, ¼, ¼) and 0.01 eV of Gaussian smearing. The meta-GGA r²SCAN and the screened hybrid HSE06 each relaxed all the atoms, at a fixed lattice. The learned potential PET-MAD, which knows no charge, relaxed 12 starts of the bare defect and 13 with the passivant, and proposed their forms. Rough neutral single points, and then the relaxed states' orbitals, suggested which charges could be stable with the Fermi level between about -0.9 and 5.3 eV on HSE06's scale below. No charge past ±4 was tried, nor past ±2 in a cell that differs from the clean one only by an O atom or an added H. r²SCAN relaxed the likeliest forms, and any that were built by rule, with the charge +1, 0 or −1 when bare and 0 with the passivant. In each charge that the passivated one held, it also relaxed any new form among the lowest two that another learned potential found from those forms and 32 or more distortions. HSE06 relaxed the lowest of them, and further starts. Each charge's lowest state was then solved again with a free spin and a search for lower electronic states. A charge counts only if it stays at the defect, and its periodic images are removed by this study's own solution of Komsa and Pasquarello's model for layered dielectrics. The single points are only of the charges that HSE06 holds. So small a cell can't show a shallow level. A layer's band edges are calculated apart, in the same functional on a k-mesh, and lined up by the potential at its inner atoms. They are the bulk material's, and lack a thin layer's confinement, though a monolayer's are those of the lone sheet. A crystal's have r²SCAN's shift from spin–orbit coupling, which nothing else has, and a glass's lie in the tails of its bands. No energy has vibrations or temperature.", "known_errors": "Against 10 measured activation energies of H₂'s reaction with dangling bonds and of the H's loss, with zero-point terms, HSE06 was 0.35 eV off on average (16% of their size). That missed our marks, but beat predicting no change between like cases. The others' mean misses were: HISS 0.36 eV (17%), r²SCAN 0.39 eV (18%). At the Si and Ge of a channel, its barriers counted from H₂ in the gas were on average 0.33 eV too low (21%), and its energies to free an H atom 0.48 eV too high (18%). Some of the measured barriers count from H₂ dissolved in the oxide, which could move that first error by 0.1 eV (6%) either way. Those are all in Si, SiGe, SiC or SiO₂, and no other material's, passivant's or step's energy was checked. r²SCAN's anharmonic X–H stretches were on average 2.6% from 12 measured ones, some of them on free surfaces. That failed our check, as it did no better between like cases than predicting no change. Against 10 measured levels of dangling bonds at Si and SiC under SiO₂, HSE06 was 0.58 eV off on average (28% of the gap). That failed our check, as it did no better between like cases than predicting no change. On Si its +1/0 levels were on average 0.31 eV too low (28%), and its 0/−1 levels 0.13 eV too high (12%). On SiC those of a C adatom over a second-layer C, which may not be the measured centre, were 2.01 eV too high (62%). On the hollow site, which was tried afterwards, its +1/0 level was 0.43 eV too low (13%), and its 0/−1 level 0.92 eV too high (28%). Against 46 measured levels of main-group defects in bulk crystals, placed in the middle of such stacks' channels, HSE06 gave a value for 43, and was 0.13 eV off on average (7% of the gap). That missed our marks, but beat predicting no change between like cases. Against 24 measured levels of transition metals placed likewise, HSE06 was 0.18 eV off on average (13% of the gap). That passed our check. Against 9 measured levels in insulators, which are less surely assigned, HSE06 gave a value for 7, and was 0.54 eV off on average (8% of the insulator's calculated gap), mostly too low. That missed our marks, but beat predicting no change between like cases. Against 36 measured valence offsets at insulators, HSE06 was 0.73 eV off on average (36% of their size), mostly too low. That missed our marks, but beat predicting no change between like cases. HSE06's isotropic hyperfine couplings were a median of 22% from 9 measured ones. That missed our marks, but beat predicting no change between like cases. This stack's HSE06 barrier for holes from Al₀.₂₅Ga₀.₇₅N into amorphous SiO₂, at its (0001) face, is 2.27 eV (70%) under one laboratory's measurement. A 4×4 k-mesh moved r²SCAN's formation energies of seven defects by up to 0.03 eV (about 1%) in a stack on Si that is 12 Å wide, and a Si vacancy's by 0.18 eV (about 5%) in one of 11 Å. The search for forms had one round unless the method says two, and it can miss a lower one, above all in a glass. After one round, a harder search put some charge over 0.1 eV lower in r²SCAN in 18 of 70 random defects, by 0.55 eV on average (19% of those formation energies) and up to 1.3. After two, a third round did so in 8 of 50 others, by 0.47 eV on average (23% of those formation energies) and up to 1.0. A state with fewer than two unpaired electrons had our DFT code's light search for lower electronic states, and its standard one lowered none of 180 such states. In 139 defects, VASP's r²SCAN levels on the same structures differed by 0.02 eV on average (0.8% of the first layer's HSE06 gap). In 73 cases drawn at random, a wider search from another seed found a passivated form over 0.1 eV lower in r²SCAN for 21, by up to 3.44 eV (74% of its binding energy). In 69 cases, VASP's r²SCAN binding energy on the same structures differed by 0.03 eV on average (0.5%).", "notes": ["The passivated site is the clean stack's own, which was built round this H.", "In each charge the search preferred forms in which the passivant stays as a cap on that atom. One with other bonds can be lower.", "The lone interstitial: In HSE06's charge +1 it brings the new bonds N14–Ga59, Al30–O166 and N74–H267. In HSE06's charge −1 it brings the new bonds Al53–H267, Al56–H267 and Ga58–H267.", "With the passivant: No other charge was run, as no form had an orbital at the defect that could take one in that range. This cell can't show a shallow level."], "conventions": "Edges, levels and orbitals count from each functional's own valence edge of Al₀.₂₅Ga₀.₇₅N, where that layer comes nearest to the bare defect, though a lone interstitial inside that layer counts from the edge at its own place. A built-in field makes that edge vary with depth, which moves any energy that changes the charge. A binding energy is what it takes to remove the passivant, and a reaction energy is negative where passivation gives energy off. An energy at an edge or at mid-gap has the Fermi level there in Al₀.₂₅Ga₀.₇₅N, and each defect in its lowest held charge. Atoms keep their numbers in the clean stack, added ones follow those, and z runs across the layers. Each near atom is at its periodic image nearest the defect, so a bond may cross the cell's edge. An IAO charge is an atom's charge in our DFT code's intrinsic atomic orbitals.", "band_edges_eV": {"HSE06": {"Al₀.₂₅Ga₀.₇₅N": {"valence": 0.0, "conduction": 3.72}, "amorphous SiO₂": {"valence": -0.88, "conduction": 6.59}}, "HISS": {"Al₀.₂₅Ga₀.₇₅N": {"valence": 0.0, "conduction": 4.6}, "amorphous SiO₂": {"valence": -1.09, "conduction": 7.45}}, "TASK": {"Al₀.₂₅Ga₀.₇₅N": {"valence": 0.0, "conduction": 3.68}, "amorphous SiO₂": {"valence": -0.72, "conduction": 7.78}}, "r²SCAN": {"Al₀.₂₅Ga₀.₇₅N": {"valence": 0.0, "conduction": 2.9}, "amorphous SiO₂": {"valence": -0.59, "conduction": 5.77}}, "G₀W₀ from HSE06, in the bulk crystal, on HSE06's scale, with no like correction to the defect's levels": {"known_error": "G₀W₀'s edges aren't shown to be better than the hybrids'. It has no vertex terms or vibrations, its gap of Si is 1.41 eV, or 26% over the 1.12 measured at room temperature, and a start from r²SCAN made seven crystals' gaps 6 to 15% narrower.", "Al₀.₂₅Ga₀.₇₅N": {"valence": -0.83, "conduction": 3.65}}}, "binding_energy_eV": {"against a free H atom": {"with both in charge 0": {"HSE06": 4.82, "HISS": 4.87, "r²SCAN": 4.76}, "at the valence edge": {"HSE06": 4.82, "HISS": 4.87, "r²SCAN": 4.76}, "at mid-gap": {"HSE06": 4.75, "HISS": 4.79, "r²SCAN": 4.59}, "at the conduction edge": {"HSE06": 2.89, "HISS": 2.49, "r²SCAN": 3.14}}, "against interstitial H, as found at one place 4.8 Å into the Al₀.₂₅Ga₀.₇₅N": {"at the valence edge, where HSE06 gives that the charge +1": {"HSE06": 1.48, "r²SCAN": 1.96}, "at mid-gap, where HSE06 gives that the charge +1": {"HSE06": 3.26, "r²SCAN": 3.23}, "at the conduction edge, where HSE06 gives that the charge −1": {"HSE06": 1.72, "r²SCAN": 2.13}}}, "reaction_energy_at_mid-gap_eV": {"exchanging atoms with H₂ molecules": {"HSE06": -2.48, "HISS": -2.53, "r²SCAN": -2.25}}, "effect on the gap of Al₀.₂₅Ga₀.₇₅N": {"bare, it has a deep level in the gap; with the passivant, it is neutral across the gap": ["HSE06", "HISS", "r²SCAN"]}, "lowest_held_charges_as_the_Fermi_level_rises_through_that_gap": {"bare": {"HSE06": ["0", "−1"], "HISS": ["0", "−1"], "TASK": ["0", "−1"], "r²SCAN": ["0", "−1"]}, "passivated": {"HSE06": ["0"], "HISS": ["0"], "r²SCAN": ["0"]}}, "charge_transition_levels_eV": {"bare": {"0/−1": {"HSE06": 1.78, "HISS": 2.23, "TASK": 1.32, "r²SCAN": 1.27}}, "passivated": "No deep level was found."}, "agreement_of_the_functionals": {"spread_of_the_binding_energy_at_mid-gap": "0.20 eV, or 4% of HSE06's binding energy", "all_give_the_reaction_with_the_elements_one_sign": true, "all_give_one_effect_on_the_gap": true}, "bare_at_mid-gap_in_HSE06": [{"charge": "−1", "net_spin_moment_mu_B": 0, "atoms": [{"atom": "N15", "bonds_angstrom": {"Al22": 1.797, "Al30": 1.802, "Ga29": 1.847}, "bond_angles_degrees": [116.4, 119.0, 119.4], "iao_charge": -1.06, "iao_charge_in_the_clean_stack": -0.94}], "largest_move_of_a_host_atom_angstrom": {"within 5 Å": 0.22, "beyond": 0.06}, "localised_orbitals": [{"eV": 1.27, "spin": "both", "filling": 1.0, "share_on_the_near_atoms": 0.91, "largest_shares": {"N15": 0.63}}], "included_correction_for_periodic_images_eV": 0.12}], "passivated_in_HSE06": [{"charge": "0", "net_spin_moment_mu_B": 0, "atoms": [{"atom": "N15", "bonds_angstrom": {"H174": 1.025, "Al22": 1.896, "Al30": 1.904, "Ga29": 1.947}, "bond_angles_degrees": [101.9, 104.6, 106.1, 112.0, 115.1, 115.3], "iao_charge": -0.94, "iao_charge_in_the_clean_stack": -0.94}, {"atom": "H174", "bonds_angstrom": {"N15": 1.025}, "iao_charge": 0.33, "iao_charge_in_the_clean_stack": 0.33}], "distances_across_the_defect_angstrom": {"N15–H174": 1.03}, "largest_move_of_a_host_atom_angstrom": {"within 5 Å": 0.0, "beyond": 0.0}, "included_correction_for_periodic_images_eV": 0.0, "near_atoms_angstrom": {"H174": [-0.03, 0.05, -0.51], "N15": [0.03, -0.05, 0.51], "Al30": [-1.24, 1.24, 1.1], "Al22": [1.8, 0.45, 0.94], "Ga29": [-0.43, -1.9, 0.9], "O166": [-1.27, 1.35, -1.63], "O216": [1.9, 0.87, -1.59], "O164": [1.44, -1.68, -2.01], "N14": [-2.94, 0.71, 0.51], "Si208": [-2.74, 0.86, -1.25], "N6": [3.05, -0.78, 0.11], "N9": [-0.8, 2.99, 0.6], "Si179": [2.59, -0.62, -1.71], "N1": [2.19, 2.27, 0.53], "O255": [-2.87, -0.66, -1.69], "N37": [1.85, 0.37, 2.86], "N45": [-1.28, 1.18, 2.97], "N44": [-0.45, -1.89, 2.87], "Ga60": [0.05, -0.11, 3.52]}}], "hydrogen's_vibrations_in_r²SCAN": {"charge": "0", "stretches_with_only_that_bond's_atoms_moving_per_cm": [{"bond": "N15–H174", "length_angstrom": 1.027, "with_H": {"harmonic": 3343, "anharmonic_fundamental": 3184}, "with_D": {"harmonic": 2443, "anharmonic_fundamental": 2357}}], "harmonic_modes_of_its_H_with_all_other_atoms_held_per_cm": [950, 1044, 3242], "their_zero_point_energy_eV": {"H": 0.325, "D": 0.23}}, "run_times": ["r²SCAN relaxation in our DFT code, 37 runs (265 to 267 atoms): 43 to 1,162 s each on 16 vCPUs (AMD EPYC, AMD EPYC 9755, Intel Xeon).", "search of the defect's forms with the learned potential PET-MAD, 4 runs (265 to 267 atoms): 159 to 371 s each on 16 vCPUs (AMD EPYC, Intel Xeon).", "r²SCAN single point with a search for lower states in our DFT code, 11 runs (265 to 267 atoms): 136 to 716 s each on 16 vCPUs (AMD EPYC, Intel Xeon).", "r²SCAN rough single points on the proposed forms in our DFT code, 7 runs (265 to 267 atoms): 98 to 257 s each on 16 vCPUs (AMD EPYC, AMD EPYC 9755, AMD EPYC 9R45, Intel Xeon, Intel Xeon 6975P-C).", "HSE06 relaxation in our DFT code (266 atoms): 25 s on one H100.", "HSE06 single point with a search for lower states in our DFT code, 4 runs (265 to 266 atoms): 35 to 56 s each on one H200.", "HSE06 relaxation in our DFT code, 3 runs (265 to 267 atoms): 359 to 839 s each on 32 vCPUs (AMD EPYC, Intel Xeon).", "HSE06 relaxation in our DFT code, 7 runs (265 to 267 atoms): 410 to 1,121 s each on 16 vCPUs (AMD EPYC, Intel Xeon).", "HISS single point with a search for lower states in our DFT code, 2 runs (265 atoms): 50 to 69 s each on one H200.", "HISS single point with a search for lower states in our DFT code (266 atoms): 73 s on one H100.", "TASK single point with a search for lower states in our DFT code, 3 runs (265 to 266 atoms): 122 to 253 s each on 16 vCPUs (AMD EPYC).", "relaxations with a learned potential, and not DFT, 7 runs (266 to 267 atoms): 6 to 17 s each on one shared H100.", "HSE06 single point with a search for lower states in our DFT code, 4 runs (266 to 267 atoms): 750 to 1,305 s each on 32 vCPUs (AMD EPYC, Intel Xeon).", "HISS single point with a search for lower states in our DFT code (266 atoms): 724 s on 32 vCPUs (AMD EPYC).", "r²SCAN displacements of hydrogen in our DFT code (266 atoms): 680 s on 16 vCPUs (AMD EPYC)."]}